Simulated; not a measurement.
{"formula": "Ba5P9", "space_group": "Fdd2", "property": "band gap", "method": {"name": "HSE06, without phonons or spin–orbit coupling", "program": "dft", "known_error": "In our tests HSE06 closed several narrow gaps, of up to 0.3 eV, and an optical one of 0.75 eV. A zero can also be false where the real crystal has a lower symmetry."}, "values": {"band_gap_eV": 0.0}, "structure": {"cell": {"a": 15.687, "b": 18.969, "c": 10.256}, "sites": [["Ba", "8a", 0, 0, 0], ["Ba", "16b", 0.0125, 0.1828, 0.7677], ["Ba", "16b", 0.0155, 0.1088, 0.3641], ["P", "8a", 0, 0, 0.6165], ["P", "16b", 0.04, 0.3238, 0.5917], ["P", "16b", 0.0979, 0.1754, 0.0594], ["P", "16b", 0.1058, 0.2394, 0.491], ["P", "16b", 0.1145, 0.0284, 0.73]], "relaxed_in": "r²SCAN+rVV10", "starting_structure": "a measured one from the Crystallography Open Database"}, "ground_state": {"method": "r²SCAN+rVV10", "program": "dft", "energy_above_hull_meV_per_atom": 0, "band_gap_eV": 0.0, "magnetic_order": "none"}, "run_times": {"this_property": ["HSE06 single point with band energies (28 atoms, 3×3×3 k-mesh, bands at 7 k-points): 6.7 min on 32 vCPUs (AMD EPYC)."]}}